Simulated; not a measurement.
{"formula": "K2EuSiSe5", "space_group": "P2_1/c", "property": "the gap in a hybrid made for molecules, with unscreened exchange at long range", "method": {"name": "a long-range corrected hybrid, starting from the crystal as relaxed in r²SCAN+rVV10", "program": "our DFT code", "settings": {"hybrid": "LC-wPBE"}, "run_in": "LC-ωPBE", "as_run": ["Our DFT code calculated the crystal as relaxed in r²SCAN+rVV10, with no atom moved and in its magnetic order, in LC-ωPBE, which has no exact exchange at short range and 100% at long range, on PBE."], "in_general": "CAM-B3LYP (Yanai et al., 2004) and LC-ωPBE (Vydrov and Scuseria, 2006) lack a crystal's screening. Spin–orbit coupling and zero-point motion are left out. Allowing for those, in our tests CAM-B3LYP's gaps were 1 to 3 eV too wide in semiconductors and main-group oxides, and LC-ωPBE's 4 to 5, reaching 5 and 7 with partly filled d shells. CAM-B3LYP was within about 1 eV in alkali halides and alkaline-earth fluorides. Our DFT code gives the levels and the moments. Our own scripts find the band edges, taking levels between the k-mesh's points from a like hybrid of shorter range.", "caveats": ["With divalent europium a hybrid's gap can depend on the code. In HSE06, on the same structures of 18 such crystals, VASP's gap was 6 to about 75% narrower than that of our DFT code, with a median of 13%. The difference was mostly about 0.2 eV, so it matters most in narrow gaps. Our DFT code is probably nearer to HSE06's own result, since its all-electron and PAW gaps agreed within 3% in three such crystals, though no independent code has confirmed that."]}, "notes": ["Our DFT code calculated the crystal as relaxed in r²SCAN+rVV10, with no atom moved and in its magnetic order, in LC-ωPBE, which has no exact exchange at short range and 100% at long range, on PBE."], "values": {"band_gap_by_LC-ωPBE_in_eV": 6.91}, "structure": {"cell": {"a": 11.621, "b": 9.776, "c": 8.822, "beta": 91.28}, "sites": [["K", "4e", 0.0535, 0.1985, 0.0364], ["K", "4e", 0.196, 0.5555, 0.8681], ["Eu", "4e", 0.4855, 0.2308, 0.1004], ["Si", "4e", 0.2525, 0.02, 0.792], ["Se", "4e", 0.0739, 0.5141, 0.1941], ["Se", "4e", 0.2466, 0.6293, 0.496], ["Se", "4e", 0.2868, 0.2406, 0.8531], ["Se", "4e", 0.3997, 0.5393, 0.1376], ["Se", "4e", 0.4151, 0.5629, 0.6652]], "relaxed_in": "r²SCAN+rVV10", "starting_structure": "a measured one from the Crystallography Open Database"}, "notes_on_the_results": {"notes": ["Band gap (LC-ωPBE): 6.91 eV, indirect, from the zone-boundary point k = (0, 0.5, 0) to a point near k = (0.3, 0, 0.25). Both edges belong to the majority spin. The least direct gap within one spin is 6.93 eV, at a point near k = (0.3, 0, 0.25). r²SCAN+rVV10's own gap is 0.43 eV, and direct. Here k is in the reciprocal axes of the conventional cell. With divalent europium this gap depends on the code: VASP's is usually narrower than our DFT code's.", "Moments in LC-ωPBE: Eu 6.90 (6.83 before) μB, with a net moment of 7.00 μB per formula unit."]}, "run_times": {"this_calculation": ["Our DFT code, LC-ωPBE single point (36 atoms, 4 k-points, spin-polarised): 14 min on 32 vCPUs (AMD EPYC).", "Our DFT code, double-range-separated hybrid single point with band energies (36 atoms, 4 k-points, bands at 7 k-points, spin-polarised): 12 min on 32 vCPUs (AMD EPYC).", "Together these used 14 vCPU-hours."]}}